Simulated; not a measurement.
{"fragment": "SiH3SiH2SiH2", "formula": "Si3H7", "covered_by": "F*, 18 in the cell, or 14.5 a nm²", "face": "tetragonal WSi₂(112)", "about": "Part of a network of reactions for the thermal atomic layer deposition of WSi2 on itself. The slab was cut from the crystal at rev-vdW-DF2's lattice (a = 3.226, c = 7.858 Å), and is 8.4 Å thick, with its lowest 57% of atoms held and Si outermost. In rev-vdW-DF2 it had the lowest surface energy of 19 endings of 9 low-index faces that aren't polar, each in its smallest cell, at chemical potentials midway between those of the film's equilibria with its two neighbouring solids. In rev-vdW-DF2's tests of this slab with Cl, CO and an adatom, a finer k-mesh than the energies' moved an energy of adsorption by up to 0.005 eV (0.3%), a wider cell (where the site was the same) by 0.04 eV (2.4%), and more held layers by 0.09 eV (5.5%), where the percentages are of those energies' mean size. Its outer atoms shift off their symmetric places, in patterns that lie within 0.02 eV a cell of one another. The film is taken to be this form of the crystal, though it may grow in another, or be amorphous.", "method": "Plane-wave PAW DFT in our DFT code. rev-vdW-DF2 made the structures and vibrations, from starts that learned potentials proposed, and r²SCAN+rVV10, optB88-vdW and RPBE are single points on those structures. optB88-vdW is close kin to rev-vdW-DF2, so their agreement shows little. RPBE has no dispersion, so it binds large fragments too weakly, to the slab and to each other. A star marks what is adsorbed. Energies are electronic, with no zero-point energy unless they say so. PET-MAD ran with D3 dispersion. The slab is W24Si60, with its lowest 48 atoms held, in a cell of 1.24 nm² by 27.5 Å, with a dipole correction. Its k-mesh is 2×2 shifted for structures and 3×3 for energies, which are extrapolated from a Gaussian smearing of 0.2 eV. Each energy had a search for lower electronic states. rev-vdW-DF2's also tested for a magnet, and the other methods have spin only where it found one. In a bond or a structure the slab's atoms are marked (s) and the layer's (l), and z is from the slab's highest atom under the layer alone. Atoms count as bonded within 1.22 times the sum of their covalent radii plus 0.1 Å, and hollows of different stacking aren't told apart. Wavenumbers are with the slab held still, so by the reduced mass the stretch of a bond to one of its atoms is too low, by up to about half where that atom is much the lighter. The layer is held still too, so the stretch of a heavy atom's bond to one of its light atoms can be several times too low. The layer's copies are spectators, and whatever the equation names is added to them. Every structure has that same count, which stay whole on the slab but are arranged anew, and its energy is taken against the layer alone, as its own search arranged it, which needn't be the lowest way. What is added can squeeze the spectators into the rest of a small cell, which can cost more than on a wide face at this coverage. Only a metal atom that is added, bare or in a complex, may bond to spectators, and not if one of its ligands is their like. Any other bond to one counts as another species, and so as another step. Whether such a layer would form, or last at a process's temperature, isn't tested here.", "the_layer_alone_in_rev-vdW-DF2": {"copies_by_their_bonds": {"F to 1 Si": 12, "F to 1 Si and 1 W": 4, "F to 2 Si": 2}, "it_rebuilds_the_face": "It moves atoms of the slab by up to about 1.5 Å."}, "known_errors": ["Against 9 binding energies of H, O and small molecules on Ru, Rh and Ir, derived from measurements, the mean absolute error was 0.33 eV (29% of the mean size) in rev-vdW-DF2, 0.49 (43%) in r²SCAN+rVV10, 0.33 (29%) in optB88-vdW and 0.29 (25%) in RPBE. In rev-vdW-DF2, all of them were too strong. RPBE's error is mostly that of NH₃ and two alkanes, which it binds too weakly or not at all. In rev-vdW-DF2, 7 differences between them of over 0.2 eV (0.61 on average) were 25% off, and 100% had the right sign. So rev-vdW-DF2 missed our pass mark (0.2 eV and 25%, with differences under 50% off and 85% right in sign). Trends between faces are barely tested. No measured case had a halogen, a precursor or a large ligand, or was on Mo or a compound.", "That check is of clean faces. Among spectators only two values were checked, water's binding among O on Ru and CO's barrier to burning among O on Rh (with 0.44 of a layer, against the measured 0.5), and the mean absolute error was 0.18 eV (20% of the mean size) in rev-vdW-DF2, 0.33 (37%) in r²SCAN+rVV10, 0.18 (21%) in optB88-vdW and 0.27 (30%) in RPBE. These are too few for a pass.", "A lower arrangement may exist. A fragment that is no step's reactant has seldom had such a start.", "Of 161 random states and tops on covered faces, a search twice as long from another seed found one lower by over 0.1 eV for 29 (18%), by 1.12 eV at most, and only a higher one for 25. It found one for 1 of the 2 that had none.", "In 14 random cases with no spin in the narrower cells, VASP's r²SCAN+rVV10 gave the saddles' heights over their two ends within 0.008 eV of this program's on average (1.0% of their mean size), and 0.04 eV at worst."], "search": "The learned potential PET-MAD relaxed 124 starts, and then 96 changes to the lowest. Some were set aside, as one of the slab's atoms left its site (28 starts); it bonded to a spectator (11 starts); a spectator rose out of contact with the slab (10 starts); it broke up (2 starts). Another learned potential relaxed the lowest again. DFT relaxed 4 of the proposed structures.", "reaction": "3 SiH4(g) → SiH3SiH2SiH2* + 2.5 H2(g)", "its_energy_eV": {"covered": {"r²SCAN+rVV10": -0.34, "optB88-vdW": -0.33, "RPBE": 1.07, "signs": "differ, but only by RPBE's"}, "clean": {"rev-vdW-DF2": -1.07, "r²SCAN+rVV10": -1.11, "optB88-vdW": -1.1, "RPBE": -0.23}}, "rise_from_the_clean_face_eV": {"r²SCAN+rVV10": 0.77, "optB88-vdW": 0.77, "RPBE": 1.3, "signs": "agree"}, "in_rev-vdW-DF2": {"bonded": "Si to 1 Si", "bonded_on_the_clean_face": "Si to 1 Si", "bonds_to_the_slab_Å": {"Si1–Si(s)": [2.35]}, "own_bonds_Å": {"Si1–H2": 1.49, "Si1–H3": 1.49, "Si1–Si4": 2.35, "Si4–H5": 1.5, "Si4–H6": 1.5, "Si4–Si7": 2.35, "Si7–H8": 1.49, "Si7–H9": 1.49, "Si7–H10": 1.49}, "bader_charge_e": 0.48, "bader_charges_e": {"Si1": 1.5, "Si4": 1.31, "Si7": 2.03}, "work_function_eV": {"the_layer_alone": 6.47, "with_it": 5.72}, "wavenumbers_cm-1": "36 53 65 93 109 135 154 269 352 386 400 445 488 500 606 639 671 712 849 878 902 913 921 2128 2141 2146 2154 2166 2167 2174", "to_the_nearest_spectators_Å": ["H9–F(l) 2.89", "H5–F(l) 2.96", "H2–F(l) 2.96"], "structure_Å": "Si1 0.00 0.00 1.87; H2 -0.20 -1.48 1.83; H3 1.23 0.35 2.65; Si4 -1.92 1.10 2.68; H5 -2.91 1.17 1.56; H6 -2.50 0.24 3.75; Si7 -1.29 3.20 3.53; H8 -0.33 2.95 4.64; H9 -0.61 3.99 2.47; H10 -2.47 3.95 4.04; Si(s) 0.42 0.55 -0.38; F(l) 0.75 6.06 0.96; F(l) -4.50 -0.52 -0.27; F(l) -1.39 -3.32 -0.16"}, "notes_on_the_results": {"doubts": ["SiH3SiH2SiH2*, with the layer, moves an atom of the slab by about 1.39 Å, so it doesn't simply lie on the face as that was cut."]}, "run_times": ["a search for a fragment's layers with the learned potential PET-MAD (113 atoms): 4,293 s on 16 vCPUs (AMD EPYC).", "anneals by molecular dynamics, and relaxations with a learned potential, and not DFT (102 atoms): 101 s on one shared H100.", "relaxations with a learned potential, and not DFT, 2 runs (102 to 112 atoms): 2 s each on one shared H100.", "rev-vdW-DF2 relaxation of a slab in our DFT code, 9 runs (102 to 112 atoms): 69 to 360 s each on 16 vCPUs (AMD EPYC, Intel Xeon).", "rev-vdW-DF2 single point on a slab in our DFT code, with a search for lower electronic states, 4 runs (102 to 112 atoms): 28 to 611 s each on 16 vCPUs (AMD EPYC, Intel Xeon).", "a search for a fragment's poses with the learned potential PET-MAD (94 atoms): 412 s on 16 vCPUs (AMD EPYC).", "a search for a fragment's poses among spectators with the learned potential PET-MAD (112 atoms): 1,114 s on 16 vCPUs (AMD EPYC).", "r²SCAN+rVV10 single point on a slab in our DFT code, with a search for lower electronic states, 2 runs (102 to 112 atoms): 134 to 343 s each on 16 vCPUs (AMD EPYC, Intel Xeon).", "optB88-vdW single point on a slab in our DFT code, with a search for lower electronic states, 2 runs (102 to 112 atoms): 49 to 72 s each on 16 vCPUs (Intel Xeon).", "RPBE single point on a slab in our DFT code, with a search for lower electronic states, 2 runs (102 to 112 atoms): 39 to 51 s each on 16 vCPUs (AMD EPYC, Intel Xeon).", "rev-vdW-DF2 force constants of an adsorbate by finite differences in our DFT code, 2 runs (112 atoms): 735 to 1,158 s each on 16 vCPUs (Intel Xeon)."]}